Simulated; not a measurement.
{"formula": "Y5AgIn4", "space_group": "P4/mmm", "property": "magnetic moments under pressure", "method": {"name": "r²SCAN, from cells of slightly less and more volume with the shape and atoms relaxed, at 0 K", "program": "dft", "known_error": "In our tests of r²SCAN on three strongly magnetic metals, the net moment's fall with pressure was within 12% of the measured one in two of them, but three times too small in YFe₂, and in 29 crystals whose d ln m/d ln V was 1 or more, another meta-GGA found no magnetic order in half, and typically differed by a factor of two in the rest."}, "caution": "The crystal's structure or ground state is in some doubt; see the notes after the results.", "structure": {"cell": {"a": 3.562, "c": 20.456}, "sites": [["Y", "1a", 0, 0, 0], ["Y", "2g", 0, 0, 0.2063], ["Y", "2g", 0, 0, 0.4101], ["Ag", "1d", 0.5, 0.5, 0.5], ["In", "2h", 0.5, 0.5, 0.1033], ["In", "2h", 0.5, 0.5, 0.3095]], "relaxed_in": "r²SCAN", "starting_structure": "a calculated one from the Alexandria database"}, "values": {"log_moment_slope_with_log_volume": -0.83, "hydrostatic_bulk_modulus_GPa": 62.6}, "ground_state": {"method": "r²SCAN", "program": "dft", "energy_above_hull_meV_per_atom": 18, "magnetic_order": "ferrimagnetic", "kind_of_order_is_decided_in_this_method": false}, "notes_on_the_results": {"notes": ["With 2% less and more volume (steps of 0.02 in ln V), and the shape and atoms relaxed, in the same magnetic order, the pressure changes by +1.31 and −1.20 GPa, which is a bulk modulus of 62.6 GPa. Each 1% of volume changes a by 0.39% and c by 0.23%.", "The integral of the spin density's size, which is 0.13 μB per atom, changes by +1.38% when squeezed and by −1.95% when stretched, so d ln m/d ln V is −0.83. The net moment changes by +0.001 and −0.007 μB per formula unit.", "The remaining notes are on the crystal's structure and ground state.", "The magnetic order is undecided, since a rougher run with opposed spins, which are slight within the atomic spheres, ended near or below parallel spins and wasn't followed up. DFT often gives a metal weak moments that the real one lacks, so this one's may not be real."]}, "run_times": {"this_property": ["r²SCAN relaxation in a fixed cell, 7 runs (10 atoms, 392 k-points, spin-polarised): from 22 s (1 step) to 45 s (3 steps) on 16 vCPUs (AMD EPYC), summing to 3.6 min."]}}